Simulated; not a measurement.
{"material": "amorphous Ta₅₁Te₄₉ oxide", "family": "optical oxide films and glasses", "design": {"base": "Ta", "second": "Te", "second_percent": 49, "third": null, "third_percent": 0, "fourth": null, "fourth_percent": 0}, "nominal_atomic_percent": {"O": 69.28, "Ta": 15.67, "Te": 15.05}, "method": "One cell of this glass, which learned potentials quenched from the melt and DFT then relaxed. One cell's values scatter about the glass's. Springs kept the hot anions from pairing. So fast a quench leaves more disorder than a real glass has, and the composition may really crystallise or unmix. VASP then calculated the cells in r²SCAN+rVV10 at one k-point, without spin. A learned potential proposes how the ions follow a strain or a field, and directions in which it slides are pinned. That can leave one cell's modulus a fifth too high. The moduli are Voigt's averages, an upper bound. Neighbours are counted within 1.32 times the cation's usual distance to its three nearest anions, and their means are over the cations. The mean bond length averages each kind of bond's median. The formation energy is from the elements' crystals and molecules, with no correction. The electrons' responses are plain r²SCAN's. The spectrum is of independent electrons on a finer mesh, with the empty bands raised by HSE06's shift. Tauc's line is fitted where α is 30,000 to 200,000 per cm, and no gap is given where it ends well below the cells' lowest transitions. The index is at 633 nm, from ε∞ in a finite field, with that spectrum's dispersion.", "check_against_measurements": {"summary": "Against measurements on dense films and bulk glasses of oxides and oxynitrides, this method's mean error, and its root-mean-square error in a change, were: density 1% low and 5% (45 cases); Young's modulus 18% low and 21% (29 cases); index 1% high and 3% (34 cases); dielectric constant κ 3% low and 37% (76 cases); Tauc gap 13% low and 23% (31 cases, and 1 with no value). Over amorphous materials of all sorts, they were 1% high and 2% for 50 bond lengths, and 1% high and 13% for 53 coordination numbers. No formation energy or thermal conductivity was compared.", "properties": {"density": {"bar": "met", "least_change_taken_as_resolved": "12%"}, "Young's modulus": {"bar": "missed, with an error in a change of 21% (23% among films), against a bar of 11% and 64% for predicting no change", "least_change_taken_as_resolved": "26%"}, "refractive index": {"bar": "missed, with an error in a change of 4.1% among films, against a bar of 3.5% and 19% for predicting no change", "least_change_taken_as_resolved": "7%"}, "dielectric constant κ": {"bar": "missed, with an error in a change of 37% (45% among films), against a bar of 15% and 90% for predicting no change", "least_change_taken_as_resolved": "57%"}, "Tauc gap": {"bar": "missed, with an error in a change of 23%, against a bar of 9% and 39% for predicting no change", "least_change_taken_as_resolved": "26%"}, "mean bond length": {"bar": "missed, with an error in a change of 2.7% among films, against a bar of 2% and 22% for predicting no change", "least_change_taken_as_resolved": "4%"}, "mean coordination number": {"bar": "missed, with an error in a change of 13% (15% among films), against a bar of 10% and 69% for predicting no change", "least_change_taken_as_resolved": "17%"}}}, "atoms_in_the_cell": {"O": 70, "Ta": 16, "Te": 15}, "density_g_per_cm3": 6.749, "youngs_modulus_gpa": 70.883, "mean_coordination": 5.0, "mean_bond_length_angstrom": 1.965, "formation_energy_ev_per_atom": -2.158, "static_dielectric_constant": 20.574, "refractive_index": 2.17, "tauc_gap_ev": 3.866, "bulk_modulus_gpa": 51.553, "shear_modulus_gpa": 27.888, "electronic_dielectric_constant": 4.472, "hse06_gap_between_levels_at_gamma_ev": 3.802, "failures": [], "structure_from_the_learned_potential": {"cubic_cell_side_angstrom": 11.336, "positions_angstrom": {"O": [[10.023, 7.624, 3.757], [10.383, 7.467, 1.088], [0.362, 3.564, 10.312], [4.913, 0.89, 0.435], [3.451, 10.04, 1.454], [0.0, 11.217, 0.533], [3.206, 1.881, 7.769], [2.433, 7.421, 7.302], [6.659, 11.284, 9.93], [1.839, 9.19, 5.487], [6.021, 6.351, 1.673], [7.183, 2.008, 11.282], [7.316, 1.555, 7.939], [3.274, 3.064, 10.06], [6.926, 8.409, 8.965], [10.052, 2.273, 1.005], [1.005, 5.421, 0.875], [11.021, 0.485, 7.426], [3.698, 6.464, 4.993], [6.333, 8.517, 3.747], [5.776, 10.731, 2.352], [1.791, 0.288, 2.949], [0.971, 5.176, 5.749], [2.704, 2.52, 4.215], [9.258, 5.46, 5.845], [8.737, 0.043, 11.194], [4.661, 9.877, 5.647], [0.842, 3.086, 2.33], [2.596, 7.229, 10.89], [10.689, 0.786, 3.197], [5.154, 1.317, 5.442], [11.091, 2.572, 5.05], [8.9, 10.925, 8.764], [0.629, 7.303, 9.058], [8.001, 3.563, 9.367], [7.71, 7.532, 5.567], [1.846, 0.648, 5.685], [3.816, 3.729, 6.267], [7.117, 5.943, 7.815], [7.777, 9.73, 6.866], [1.569, 9.877, 8.08], [3.369, 6.15, 2.064], [5.457, 3.349, 8.706], [5.308, 7.835, 6.632], [10.687, 5.061, 8.266], [1.363, 1.025, 9.626], [11.01, 7.209, 6.315], [5.591, 6.419, 10.337], [9.744, 4.936, 0.513], [4.367, 5.633, 8.115], [10.416, 9.91, 6.011], [9.446, 8.621, 10.263], [7.454, 3.883, 4.648], [7.411, 4.301, 2.042], [3.662, 8.636, 3.633], [10.202, 4.665, 3.799], [9.525, 9.892, 2.21], [1.921, 4.688, 8.243], [7.174, 10.866, 4.739], [9.415, 3.101, 7.015], [1.665, 9.675, 10.546], [8.591, 1.707, 4.674], [7.008, 9.555, 0.357], [2.446, 1.238, 0.584], [4.94, 4.466, 3.532], [1.204, 6.45, 3.485], [7.973, 6.678, 11.21], [7.89, 0.761, 2.183], [9.968, 1.932, 9.485], [4.136, 8.427, 9.027]], "Ta": [[0.929, 1.853, 3.715], [11.196, 3.79, 0.727], [6.671, 0.192, 0.638], [0.861, 10.563, 6.495], [3.487, 1.888, 5.859], [11.05, 6.162, 4.621], [7.856, 9.627, 9.961], [5.453, 7.082, 8.578], [8.103, 1.487, 9.733], [2.258, 8.304, 9.295], [3.631, 3.843, 8.213], [9.357, 3.458, 5.146], [6.49, 9.154, 5.568], [3.508, 8.335, 5.568], [0.9, 6.156, 7.466], [9.843, 0.467, 1.587]], "Te": [[4.998, 8.913, 2.272], [6.622, 5.273, 0.256], [7.073, 3.496, 7.728], [8.976, 8.148, 2.297], [9.833, 6.65, 10.744], [0.246, 10.872, 10.02], [8.661, 6.84, 7.029], [6.698, 5.289, 3.48], [1.811, 7.047, 1.336], [3.486, 0.513, 2.05], [11.066, 3.13, 8.423], [6.886, 1.196, 3.954], [3.286, 1.19, 10.167], [3.091, 5.18, 3.776], [9.134, 11.189, 6.813]]}}, "structure_relaxed_by_dft": {"cubic_cell_side_angstrom": 11.342, "positions_angstrom": {"O": [[10.077, 7.662, 3.766], [10.38, 7.486, 1.083], [0.387, 3.529, 10.317], [4.895, 0.871, 0.414], [3.44, 10.04, 1.445], [11.339, 11.225, 0.538], [3.264, 1.821, 7.773], [2.436, 7.408, 7.318], [6.672, 11.312, 9.927], [1.818, 9.166, 5.478], [5.998, 6.318, 1.641], [7.168, 2.026, 11.296], [7.29, 1.594, 7.953], [3.278, 3.013, 10.042], [6.929, 8.394, 8.967], [10.069, 2.284, 1.012], [1.022, 5.431, 0.886], [11.029, 0.478, 7.407], [3.688, 6.458, 4.987], [6.307, 8.54, 3.731], [5.764, 10.719, 2.327], [1.76, 0.28, 2.928], [0.956, 5.16, 5.776], [2.71, 2.481, 4.235], [9.266, 5.504, 5.866], [8.748, 0.07, 11.19], [4.64, 9.899, 5.643], [0.836, 3.093, 2.356], [2.609, 7.235, 10.936], [10.67, 0.791, 3.219], [5.248, 1.352, 5.449], [11.069, 2.581, 5.045], [8.904, 10.946, 8.744], [0.645, 7.287, 9.099], [8.02, 3.591, 9.359], [7.714, 7.571, 5.558], [1.867, 0.611, 5.709], [3.806, 3.695, 6.274], [7.137, 5.971, 7.794], [7.737, 9.771, 6.87], [1.585, 9.857, 8.089], [3.363, 6.171, 2.075], [5.48, 3.383, 8.732], [5.297, 7.856, 6.632], [10.696, 5.047, 8.314], [1.376, 0.985, 9.609], [11.037, 7.218, 6.348], [5.628, 6.347, 10.3], [9.768, 4.94, 0.482], [4.371, 5.618, 8.074], [10.383, 9.88, 6.057], [9.451, 8.638, 10.268], [7.435, 3.935, 4.676], [7.448, 4.315, 2.076], [3.671, 8.655, 3.626], [10.184, 4.694, 3.811], [9.553, 9.888, 2.219], [1.941, 4.683, 8.255], [7.169, 10.889, 4.701], [9.425, 3.128, 7.015], [1.653, 9.68, 10.568], [8.548, 1.738, 4.668], [7.023, 9.572, 0.336], [2.437, 1.211, 0.551], [4.948, 4.474, 3.525], [1.222, 6.448, 3.506], [7.986, 6.679, 11.253], [7.895, 0.743, 2.173], [9.977, 1.942, 9.471], [4.143, 8.403, 9.061]], "Ta": [[0.915, 1.851, 3.736], [11.218, 3.796, 0.722], [6.661, 0.191, 0.631], [0.858, 10.539, 6.51], [3.533, 1.84, 5.861], [11.069, 6.173, 4.647], [7.859, 9.643, 9.936], [5.456, 7.065, 8.558], [8.095, 1.523, 9.747], [2.265, 8.305, 9.325], [3.64, 3.822, 8.212], [9.338, 3.492, 5.149], [6.474, 9.191, 5.547], [3.499, 8.328, 5.562], [0.907, 6.15, 7.499], [9.831, 0.477, 1.596]], "Te": [[4.984, 8.919, 2.257], [6.652, 5.258, 0.248], [7.07, 3.517, 7.731], [9.008, 8.154, 2.329], [9.824, 6.671, 10.751], [0.242, 10.87, 10.048], [8.659, 6.895, 7.021], [6.695, 5.309, 3.473], [1.802, 7.058, 1.355], [3.439, 0.497, 2.036], [11.07, 3.129, 8.431], [6.866, 1.217, 3.944], [3.293, 1.149, 10.152], [3.107, 5.177, 3.761], [9.141, 11.194, 6.812]]}}, "run_times": ["melt and quench on the learned potential PET-MAD-S 1.6 (with VASP's single points, to correct its pressure), 6 runs (101 to 104 atoms): 7,932 to 11,819 s each on 4 vCPUs (AMD EPYC, Intel Xeon).", "r²SCAN+rVV10 relaxation in VASP, 6 runs (101 to 104 atoms): 480 to 1,740 s each on 16 vCPUs (AMD EPYC, Intel Xeon).", "r²SCAN response to a field in VASP, 4 runs (101 to 104 atoms): 2,056 to 3,101 s each on 16 vCPUs (AMD EPYC).", "r²SCAN+rVV10 force constants in VASP, 4 runs (101 to 104 atoms): 688 to 1,068 s each on 16 vCPUs (AMD EPYC).", "r²SCAN+rVV10 elastic constants in VASP, 6 runs (101 to 104 atoms): 789 to 1,578 s each on 16 vCPUs (AMD EPYC).", "HSE06 levels in VASP, 4 runs (101 to 104 atoms): 231 to 328 s each on 16 vCPUs (AMD EPYC, Intel Xeon).", "r²SCAN optical spectrum in VASP, 4 runs (101 to 104 atoms): 528 to 1,117 s each on 16 vCPUs (AMD EPYC, Intel Xeon)."]}